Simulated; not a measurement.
{"formula": "C4H12AlLi", "space_group": "P2_1/c", "property": "orbital make-up of the electronic states", "method": {"name": "r²SCAN+rVV10, with Löwdin's projections of the states", "program": "our DFT code", "known_error": "In our tests on 61 crystals, our DFT code and VASP agreed within 0.05 eV on a centre and 1 point on a share nine times in ten, but another choice of orbitals often changes a share by 10 to 60% of itself, and typically moves a centre by 0.1 eV, or by 0.3 for an early metal's d and 0.7 for a metal's p."}, "notes": ["Our DFT code projects the states on free atoms' orbitals, made orthogonal by Löwdin's method, and our own script averages over energy, so counts and shares are approximate.", "A shell's centre is the mean energy of the middle 80% of its filled states, over all its element's atoms, and its marks are the means around their 10% and 90% points. Its count includes its share of the bonds, so a formally empty shell has one too.", "Energies are from the valence-band top, and states are counted down to −12 eV, or −17 for Al 3p and C 2p. A shell may have gaps between its marks, so its centre is a mean and needn't be a level. Weight in a distant band can pull a mark far out, and the centre too.", "The shares of the highest filled and the lowest empty state are means over any states that are degenerate with them. Those within 0.3 eV can differ, since a flatter band nearby can outweigh that state.", "The remaining notes are on the crystal's structure and ground state.", "The gap in r²SCAN+rVV10 is typically 20 to 30% too narrow, by our tests."], "caution": "Some of these results are doubtful; see the notes after them.", "values": {"filled_shells": {"Al 3p": {"electrons_per_atom": 1.4, "centre_eV": null, "lower_mark_eV": null, "upper_mark_eV": -0.1}, "C 2p": {"electrons_per_atom": 3.8, "centre_eV": -2.84, "lower_mark_eV": -4.4, "upper_mark_eV": -0.1}, "H 1s": {"electrons_per_atom": 0.8, "centre_eV": -5.82, "lower_mark_eV": -11.5, "upper_mark_eV": -2.9}}, "shares_within_0.3_eV_of_the_valence_band_top_percent": {"C 2p": 74, "Al 3p": 13, "H 1s": 6, "the rest": 6}, "shares_within_0.3_eV_of_the_conduction_band_bottom_percent": {"H 1s": 23, "C 2p": 3, "Al 3p": 2, "the rest": 72}, "shares_of_the_highest_filled_state_percent": {"C 2p": 74, "Al 3p": 14, "H 1s": 7, "the rest": 6}, "shares_of_the_lowest_empty_state_percent": {"H 1s": 22, "C 2p": 2, "the rest": 75}}, "structure": {"cell": {"a": 6.199, "b": 11.378, "c": 10.473, "beta": 117.81}, "sites": [["Li", "4e", 0.1671, 0.0651, 0.2731], ["Al", "4e", 0.2046, 0.6929, 0.254], ["C", "4e", 0.0949, 0.1558, 0.4363], ["C", "4e", 0.1968, 0.6337, 0.7849], ["C", "4e", 0.201, 0.6027, 0.4203], ["C", "4e", 0.5048, 0.6429, 0.241], ["H", "4e", 0.0306, 0.6096, 0.791], ["H", "4e", 0.0482, 0.6082, 0.4458], ["H", "4e", 0.0421, 0.1931, 0.5142], ["H", "4e", 0.1424, 0.0642, 0.4724], ["H", "4e", 0.1976, 0.5926, 0.6903], ["H", "4e", 0.2498, 0.5096, 0.4248], ["H", "4e", 0.2648, 0.2015, 0.4584], ["H", "4e", 0.3578, 0.6052, 0.8831], ["H", "4e", 0.3528, 0.6434, 0.5144], ["H", "4e", 0.388, 0.0859, 0.1663], ["H", "4e", 0.4479, 0.5934, 0.1404], ["H", "4e", 0.6148, 0.7189, 0.2428]], "relaxed_in": "r²SCAN+rVV10", "starting_structure": "a measured one from the Crystallography Open Database"}, "ground_state": {"method": "r²SCAN+rVV10", "program": "our DFT code", "energy_above_hull_meV_per_atom": 45, "magnetic_order": "none"}, "notes_on_the_results": {"notes": ["Part of Al 3p lies far down, among the s bands, which pull its lower mark down to −11.3 eV, and can pull its centre too, which comes out at −2.91 eV, so neither is given as a value.", "The rest of the states lies in shells that aren't named, such as most elements' outer s, or in no orbital, as between the atoms. At the conduction-band bottom it is so large that the named shells are a poor description. Most metals' empty p shells aren't projected on, so their neighbours' counts and shares take in part of that weight.", "The remaining notes are on the crystal's structure and ground state.", "Its volume ends 7% smaller than in the measured structure from which it began. The calculation leaves out thermal and zero-point expansion."]}, "run_times": {"this_property": ["Our DFT code, r²SCAN+rVV10 single point with density of states (72 atoms, 36 k-points, 270-point k-mesh for the density of states): 2.2 min on 16 vCPUs (Intel Xeon)."]}}